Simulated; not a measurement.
{"formula": "SrIrGa2", "space_group": "Cmcm", "property": "Mössbauer parameters", "of": {"nucleus": "193Ir"}, "method": {"name": "r²SCAN", "program": "dft", "known_error": "These runs use's own PAW data, which differ from the ground state's."}, "notes": ["Spin–orbit coupling is left out, which can move the gradients at and beside Ir. In our tests it moved some heavy elements' by next to nothing, and Bi's in Bi₂Se₃ by over half."], "values": {"sites": {"Ir": {"isomer_shift_mm_per_s": 0.81, "quadrupole_splitting_mm_per_s": 2.63, "Vzz_1e21_V_per_m2": 17.1, "asymmetry": 0.01, "Vzz_axis": "along b"}}}, "structure": {"cell": {"a": 4.164, "b": 11.314, "c": 7.286}, "sites": [["Sr", "4c", 0, 0.0551, 0.25], ["Ir", "4c", 0, 0.7836, 0.25], ["Ga", "8f", 0, 0.3257, 0.0575]], "relaxed_in": "r²SCAN", "starting_structure": "a calculated one from the Alexandria database"}, "ground_state": {"method": "r²SCAN", "program": "dft", "energy_above_hull_meV_per_atom": 28, "magnetic_order": "none"}, "notes_on_the_results": {"notes": ["The parameters are for atoms at rest. Velocities are for the γ ray of 73 keV. The splitting has the sign of eQVzz, for the ground level's tabulated quadrupole moment Q of +751 mb (Stone, IAEA, INDC(NDS)-0833, 2021).", "By Löwdin's projections in the DFT code, Ir's d orbitals hold 8.17 electrons, and dxy + dx²−y² − (dxz + dyz)/2 − dz² is −0.11, with z along the axis of Vzz. These counts move charge from anions to cations, so they compare only between sites with like neighbours, and to about 0.03 electron. A positive imbalance makes Vzz more positive, but uneven p orbitals, which aren't counted, often outweigh it.", "The isomer shift is against Ir metal, from the density at the nucleus by a straight line that is fitted to the measured shifts of 7 sites. So few sites make the known error itself unsure, and five of them are complex ions, which we calculated in salts of our own choice."]}, "run_times": {"this_property": ["r²SCAN single point with electric field gradients (8 atoms, 2,400 k-points): 1.9 min on 4 vCPUs (Intel Xeon).", "r²SCAN single point with electric field gradients on a coarser k-mesh as a check (8 atoms, 1,080 k-points): 66 s on 4 vCPUs (Intel Xeon).", "r²SCAN single point (8 atoms, 540 k-points): 21 s on 4 vCPUs (AMD EPYC).", "Together these used 13 vCPU-minutes."]}}